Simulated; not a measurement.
{"formula": "Hf3Pd4P4", "space_group": "Pm", "property": "Bader charges", "method": {"name": "r²SCAN, with Bader's analysis of the density", "program": "our DFT code", "known_error": "In our tests on over 100 crystals, our DFT code's and VASP's mean charges of an element differed by 0.01 e in the median, and by about 0.3 e at most, in perchlorates, where our DFT code's match a calculation with all the electrons."}, "notes": ["Sites are numbered by element in the order of the structure's list, and are given only where an element's atoms differ by 0.05 e or more.", "A Bader charge is not an oxidation state: in a salt it's usually smaller, and in an alloy it also counts how the atoms share the space.", "Our own script averages the atoms' charges, and gives any maximum of the density on a bond between two like atoms of a non-metal or metalloid to those atoms.", "Electrons between the atoms, as in an electride, count as an atom's unless the density has a maximum there.", "The values leave out spin–orbit coupling."], "values": {"mean_charges_e": {"Hf": 1.8, "Pd": -0.39, "P": -0.96}, "charges_of_unlike_sites_e": {"Hf1": 1.81, "Hf2": 1.77, "Hf3": 1.84, "Pd1": -0.34, "Pd2": -0.33, "Pd3": -0.42, "Pd4": -0.48, "P1": -0.91, "P2": -0.76, "P3": -1.03, "P4": -1.15}, "mean_basin_volumes_Å3": {"Hf": 13.0, "Pd": 17.2, "P": 18.7}}, "structure": {"cell": {"a": 6.479, "b": 3.777, "c": 7.454, "beta": 90.57}, "sites": [["Hf", "1a", 0, 0, 0], ["Hf", "1a", 0.4969, 0, 0.1454], ["Hf", "1b", 0.5706, 0.5, 0.5149], ["Pd", "1a", 0.3893, 0, 0.766], ["Pd", "1a", 0.8895, 0, 0.3927], ["Pd", "1b", 0.1832, 0.5, 0.2729], ["Pd", "1b", 0.6768, 0.5, 0.8882], ["P", "1a", 0.2929, 0, 0.4533], ["P", "1a", 0.8014, 0, 0.7022], ["P", "1b", 0.2755, 0.5, 0.9545], ["P", "1b", 0.7854, 0.5, 0.202]], "relaxed_in": "r²SCAN", "starting_structure": "a calculated one from the Open Quantum Materials Database"}, "ground_state": {"method": "r²SCAN", "program": "our DFT code", "energy_above_hull_meV_per_atom": 10, "magnetic_order": "none"}, "run_times": {"this_property": ["Our DFT code, r²SCAN single point with Bader charges (11 atoms, 480 k-points): 29 s on 16 vCPUs (AMD EPYC)."]}}